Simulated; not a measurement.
{"formula": "KI", "space_group": "Fm-3m", "property": "an insulator's quasiparticle gap, as photoemission measures it", "method": {"name": "G₀W₀, starting from the crystal as relaxed in r²SCAN+rVV10", "program": "dft", "settings": {"start": "HSE06"}, "as_run": ["G₀W₀ from HSE06, by the DFT code, on the structure that r²SCAN+rVV10 relaxed in the DFT code, with the screening's full dependence on frequency and without spin–orbit coupling or phonons."], "by_quantity": ["band gap, least direct gap: G₀W₀ from HSE06"], "in_general": "One step of many-body perturbation theory corrects a starting functional's band edges for screened exchange and correlation. Excitons, phonons and spin–orbit coupling, which usually lower absorption edges, are left out. Started from r²SCAN it averaged 0.1 eV above 24 simple solids' measured gaps, and started from HSE06 0.3, scattering by 0.2. From r²SCAN, shallow filled d levels left gaps too narrow, by 1.4 eV in CuCl and 0.5 in ZnO, probably partly because our basis is incomplete. The DFT code calculates the quasiparticle levels. Our own scripts extrapolate them in plane waves and k-points, interpolate the corrections onto the crystal's denser bands, and for heavy atoms may estimate spin–orbit coupling from its effect in r²SCAN."}, "notes": ["G₀W₀ from HSE06, by the DFT code, on the structure that r²SCAN+rVV10 relaxed in the DFT code, with the screening's full dependence on frequency and without spin–orbit coupling or phonons."], "values": {"band_gap_by_G₀W₀_from_HSE06_in_eV": 6.7, "least_direct_gap_by_G₀W₀_from_HSE06_in_eV": 6.7, "excess_of_the_least_direct_gap_over_the_band_gap_by_G₀W₀_from_HSE06_in_eV": 0}, "structure": {"cell": {"a": 7.006}, "sites": [["K", "4a", 0, 0, 0], ["I", "4b", 0.5, 0.5, 0.5]], "relaxed_in": "r²SCAN+rVV10", "starting_structure": "a measured one from the Crystallography Open Database"}, "notes_on_the_results": {"notes": ["Band gap by G₀W₀: 6.70 eV, direct, at Γ.", "In HSE06, G₀W₀'s two edge states lie 5.03 eV apart. With bare exact exchange in place of HSE06's exchange and correlation they would lie 10.8 eV apart, so screening takes back 4.1 eV. The quasiparticles' weights Z are 0.83 at the top and 0.87 at the bottom.", "Convergence: 64 k-points, with the screening and the empty bands cut off at 100 eV, give an unconverged 6.57 eV. Extrapolating the mesh, from 27 and 64 points, changes that by −0.01 eV. Extrapolating the basis, by runs with harder PAW files and cutoffs of up to 400 eV on a coarser mesh, and by a remainder that is fitted to higher cutoffs in small cells, changes it by +0.14 eV. The numerical error is about ±0.05 eV, mostly from the basis.", "Spin–orbit coupling narrows r²SCAN's gap by 0.32 eV."], "on_the_method": {"caveats": ["The numerical error is about ±0.05 eV, mostly from the basis."], "uncertainty_of_the_calculation": {"band gap": "0.05 eV"}}}, "run_times": {"this_calculation": ["G₀W₀@HSE06 quasiparticle energies with their ground state, 2 runs (2 atoms, 208 bands, 100 eV screening cutoff): 24 s (3×3×3 k-mesh) and 52 s (4×4×4 k-mesh) on 4 vCPUs (Intel Xeon).", "G₀W₀@HSE06 quasiparticle energies with their ground state (2 atoms, 2×2×2 k-mesh, 208 bands, 100 eV screening cutoff): 9 s on 4 vCPUs (Intel Xeon).", "G₀W₀@HSE06 quasiparticle energies with their ground state, 3 runs (2 atoms, 2×2×2 k-mesh): from 7 s (427 bands, 165 eV screening cutoff) to 28 s (1,574 bands, 400 eV screening cutoff) on 16 vCPUs (Intel Xeon), summing to 47 s.", "r²SCAN+rVV10 single point with band energies (2 atoms, 5×5×5 k-mesh, bands at 7 k-points): 7 s on 4 vCPUs (Intel Xeon).", "r²SCAN single point, 2 runs (2 atoms): 1 s (5×5×5 k-mesh) and 1 s (432 k-points) on 4 vCPUs (Intel Xeon).", "r²SCAN single point with band energies, 2 runs (2 atoms, 5×5×5 k-mesh): 2 s (bands at 2 k-points) and 7 s (bands at 47 k-points) on 4 vCPUs (Intel Xeon).", "r²SCAN+SOC single point with band energies (2 atoms, 5×5×5 k-mesh, with a search for the band edges over many further k-points): 20 s on 4 vCPUs (Intel Xeon).", "Together these used 21 vCPU-minutes."]}}